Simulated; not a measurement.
{"formula": "Mg2HgSe3", "space_group": "Cc", "property": "piezoelectric response", "method": {"name": "r²SCAN+rVV10, from the Berry phases and stresses of strained cells, the Born charges and the vibrations at Γ, at 0 K, with the response to a field in r²SCAN", "program": "dft", "known_error": "In our tests of r²SCAN on three crystals like wurtzite, d₃₃ was 2 to 20% from the measured one, and a soft crystal's coefficients, or those whose electrons' and atoms' parts largely cancel, can be much further off."}, "notes": ["The coefficients are the independent ones of one domain, in Voigt's notation, with x along a and y in the plane of a and b. e is for a held strain, and d for a free crystal.", "The values leave out spin–orbit coupling.", "The remaining notes are on the crystal's structure and ground state.", "The gap in r²SCAN+rVV10 is typically 20 to 30% too narrow, by our tests."], "values": {"largest_longitudinal_e_C_per_m2": 0.32, "largest_longitudinal_d_pC_per_N": 7.1, "largest_shear_d_pC_per_N": 12.2, "size_of_hydrostatic_d_pC_per_N": 0.2, "largest_longitudinal_g_mV_m_per_N": 80.2, "largest_thickness_coupling_k2_percent": 1.5, "largest_shear_thickness_coupling_k2_percent": 3.7, "largest_clamped_film_e31f_C_per_m2": 0.31, "largest_harvesting_figure_GPa": 1.1, "e_C_per_m2": {"e11": 0.23, "e12": -0.22, "e13": 0.0, "e15": 0.16, "e24": 0.17, "e26": -0.21, "e31": 0.16, "e32": 0.15, "e33": -0.29, "e35": 0.01}, "d_pC_per_N": {"d11": 4.8, "d12": -4.7, "d13": -0.1, "d15": 7.4, "d24": 8.9, "d26": -8.4, "d31": 3.5, "d32": 3.2, "d33": -6.5, "d35": 0.3}, "elastic_constants_GPa": {"C11": 76.3, "C12": 40.5, "C13": 36.2, "C22": 76.8, "C23": 36.1, "C33": 82.7, "C44": 13.1, "C55": 13.4, "C66": 18.1, "C15": 6.5, "C25": -6.9, "C35": -0.3, "C46": -6.8}}, "structure": {"cell": {"a": 7.337, "b": 12.709, "c": 7.361, "beta": 109.6}, "sites": [["Mg", "4a", 0, 0.0821, 0], ["Mg", "4a", 0.0043, 0.2491, 0.5003], ["Hg", "4a", 0.0036, 0.4137, -0.0001], ["Se", "4a", 0.3707, 0.0876, 0.116], ["Se", "4a", 0.3745, 0.2571, 0.6309], ["Se", "4a", 0.3896, 0.4161, 0.1309]], "relaxed_in": "r²SCAN+rVV10", "starting_structure": "a calculated one from the Alexandria database"}, "ground_state": {"method": "r²SCAN+rVV10", "program": "dft", "energy_above_hull_meV_per_atom": 33, "magnetic_order": "none"}, "notes_on_the_results": {"notes": ["The longitudinal e is largest in size along (x, y, z) = (0.94, 0.00, 0.34), at +0.32 C/m². Of that, −0.65 comes from the electrons with the atoms held, and +0.97 from the atoms' shifts.", "A plate's most nearly longitudinal thickness vibration has a coupling k² of up to 1.5%, with the plate's normal along (x, y, z) = (0.94, 0.00, 0.35). Along it, the static permittivity with the cell held is 9.6, and the stiffness against stretching is 81 GPa. A shear thickness vibration's k² is up to 3.7%, with the normal along b. Its motion is along (x, y, z) = (0.82, 0.00, −0.58), with an e of 0.27 C/m² in size and a stiffness at zero field of 22.8 GPa. The static permittivity along that normal is 9.7.", "In a film that its substrate holds in the plane, the transverse coefficient e₃₁,f, which is the charge on its faces for a stretch in the plane, is up to 0.31 C/m² in size, with the film's normal along (x, y, z) = (−0.46, 0.82, 0.34). With that normal, e₃₁,f is −0.31 C/m² for a stretch along (x, y, z) = (−0.09, −0.42, 0.90), against −0.28 for one across that. Of the −0.31, +0.62 comes from the electrons with the atoms held, and −0.93 from the atoms' shifts. The harvesting figure e₃₁,f²/ε is up to 1.1 GPa, with the normal along (x, y, z) = (0.94, 0.00, 0.34), where e₃₁,f is 0.30 C/m² in size and the film's relative permittivity is 9.7.", "In size, the largest longitudinal d is 7.1 pC/N, along (x, y, z) = (0.94, 0.00, 0.35). The largest voltage coefficient g of a plate with electrodes on its faces, which is d over the free crystal's permittivity, both along its normal, is 80.2 mV m/N, along (x, y, z) = (0.94, 0.00, 0.35). The largest shear coefficient of any cut is 12.2 pC/N in size, with the field along b, and the shear in a plane that contains the field. The hydrostatic coefficient, which is the polarisation that an equal pressure on all sides gives, is 0.2 pC/N in size."]}, "run_times": {"this_property": ["r²SCAN+rVV10 finite-difference Γ-point phonons with their ground state (12 atoms, 60 k-points): 3.4 min on 16 vCPUs (AMD EPYC).", "r²SCAN DFPT permittivity and Born charges with their ground state (12 atoms, 60 k-points, 60-point k-mesh for the density and further k-points of its own for the field's response): 81 s on 16 vCPUs (AMD EPYC).", "r²SCAN+rVV10 single point with Berry-phase polarisation, 9 runs (12 atoms, 5×5×5 k-mesh): 41 to 80 s each on 16 vCPUs (AMD EPYC), summing to 9.5 min.", "Together these used 3.8 vCPU-hours."]}}